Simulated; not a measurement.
{"material": "amorphous Si₈₈Al₁₂ oxynitride with 74% N", "family": "silicate glasses and oxynitrides", "design": {"base": "Si", "second": "Al", "second_percent": 12, "third": null, "third_percent": 0, "fourth": null, "fourth_percent": 0, "nitrogen": 74}, "nominal_atomic_percent": {"Al": 4.97, "N": 43.37, "O": 15.24, "Si": 36.42}, "method": "One cell of this glass, which learned potentials quenched from the melt and DFT then relaxed. One cell's values scatter about the glass's. Springs kept the hot anions from pairing. So fast a quench leaves more disorder than a real glass has, and the composition may really crystallise or unmix. VASP then calculated the cells in r²SCAN+rVV10 at one k-point, without spin. A cell counts as relaxed if no force is over 0.15 eV/Å. A learned potential proposes how the ions follow a strain or a field, and directions in which it slides are pinned. That can leave one cell's modulus a fifth too high. The moduli are Voigt's averages, an upper bound. Neighbours are counted within 1.32 times the cation's usual distance to its three nearest anions, and their means are over the cations. The mean bond length averages each kind of bond's median. The formation energy is from the elements' crystals and molecules, whose runs had their own cutoff and k-meshes, with no correction. The electrons' responses are plain r²SCAN's. The spectrum is of independent electrons on a finer mesh, with the empty bands raised by HSE06's shift. Tauc's line is fitted where α is 30,000 to 200,000 per cm, and no gap is given where it ends well below the cells' lowest transitions. The index is at 633 nm, from ε∞ in a finite field, with that spectrum's dispersion.", "check_against_measurements": {"summary": "Against measurements on dense films and bulk glasses of oxides and oxynitrides, this method's mean error, and its root-mean-square error in a change, were: density 1% low and 5% (45 cases); Young's modulus 18% low and 21% (29 cases); index 1% high and 3% (34 cases); dielectric constant κ 3% low and 37% (76 cases); Tauc gap 13% low and 23% (31 cases, and 1 with no value). Over amorphous materials of all sorts, they were 1% high and 2% for 50 bond lengths, and 1% high and 13% for 53 coordination numbers. No formation energy or thermal conductivity was compared.", "properties": {"density": {"bar": "met", "least_change_taken_as_resolved": "12%"}, "Young's modulus": {"bar": "missed, with an error in a change of 21% (23% among films), against a bar of 11% and 64% for predicting no change", "least_change_taken_as_resolved": "26%"}, "refractive index": {"bar": "missed, with an error in a change of 4.1% among films, against a bar of 3.5% and 19% for predicting no change", "least_change_taken_as_resolved": "7%"}, "dielectric constant κ": {"bar": "missed, with an error in a change of 37% (45% among films), against a bar of 15% and 90% for predicting no change", "least_change_taken_as_resolved": "45%"}, "Tauc gap": {"bar": "missed, with an error in a change of 23%, against a bar of 9% and 39% for predicting no change", "least_change_taken_as_resolved": "26%"}, "mean bond length": {"bar": "missed, with an error in a change of 2.7% among films, against a bar of 2% and 22% for predicting no change", "least_change_taken_as_resolved": "4%"}, "mean coordination number": {"bar": "missed, with an error in a change of 13% (15% among films), against a bar of 10% and 69% for predicting no change", "least_change_taken_as_resolved": "17%"}}}, "atoms_in_the_cell": {"Al": 5, "N": 43, "O": 15, "Si": 36}, "density_g_per_cm3": 2.893, "youngs_modulus_gpa": 218.534, "mean_coordination": 3.976, "mean_bond_length_angstrom": 1.726, "formation_energy_ev_per_atom": -1.542, "static_dielectric_constant": 7.182, "refractive_index": 1.893, "tauc_gap_ev": 4.958, "bulk_modulus_gpa": 141.949, "shear_modulus_gpa": 87.877, "electronic_dielectric_constant": 3.499, "hse06_gap_between_levels_at_gamma_ev": 4.124, "failures": [], "structure_from_the_learned_potential": {"cubic_cell_side_angstrom": 10.458, "positions_angstrom": {"Al": [[4.45, 5.273, 4.502], [1.913, 2.428, 5.737], [4.489, 2.249, 4.09], [1.016, 8.198, 7.34], [10.286, 5.278, 9.067]], "N": [[2.429, 7.738, 1.645], [9.87, 4.415, 2.317], [6.082, 2.512, 7.408], [2.434, 10.378, 1.107], [10.297, 9.779, 2.077], [7.183, 8.485, 8.827], [10.034, 9.06, 5.022], [5.323, 10.241, 7.236], [10.058, 5.049, 7.192], [7.602, 4.57, 0.874], [5.121, 9.542, 0.453], [1.164, 0.961, 4.998], [3.3, 1.135, 3.285], [6.386, 6.89, 0.325], [9.972, 9.041, 7.976], [6.2, 4.875, 8.876], [5.133, 8.656, 3.078], [7.409, 9.218, 1.293], [8.848, 6.991, 1.847], [7.802, 0.48, 8.443], [6.098, 5.961, 4.045], [0.927, 2.088, 2.006], [0.223, 3.802, 10.182], [0.596, 6.761, 3.324], [2.013, 4.136, 6.426], [4.207, 3.859, 3.343], [2.072, 4.788, 1.76], [7.408, 4.604, 6.163], [4.697, 4.776, 6.393], [7.451, 3.333, 3.398], [3.457, 2.591, 0.896], [6.002, 1.53, 4.903], [8.853, 5.598, 4.463], [3.704, 2.175, 6.104], [3.31, 6.534, 3.716], [1.48, 6.494, 8.337], [5.947, 2.36, 10.043], [8.951, 6.422, 9.549], [8.234, 3.044, 9.111], [2.042, 9.059, 3.702], [8.924, 2.055, 1.181], [8.985, 1.042, 3.815], [2.929, 8.365, 7.182]], "O": [[7.688, 9.563, 6.289], [7.551, 8.241, 4.191], [8.546, 7.166, 6.523], [10.236, 1.202, 9.207], [9.66, 0.925, 6.591], [6.409, 0.819, 2.557], [1.011, 7.052, 5.871], [5.255, 7.99, 5.683], [3.658, 10.1, 5.368], [4.239, 6.648, 9.059], [4.575, 4.976, 0.675], [2.76, 8.702, 9.654], [3.631, 3.345, 8.647], [3.705, 0.817, 9.405], [9.515, 8.801, 10.381]], "Si": [[6.951, 3.795, 9.982], [5.301, 5.857, 9.96], [7.982, 6.219, 0.538], [1.495, 9.204, 1.885], [0.713, 3.782, 1.397], [3.696, 4.083, 1.738], [9.578, 2.492, 10.003], [6.029, 7.643, 4.245], [8.422, 3.548, 1.985], [9.487, 0.269, 8.088], [10.002, 0.402, 5.086], [1.156, 5.55, 6.848], [7.012, 1.915, 8.691], [8.809, 5.561, 6.2], [2.048, 6.278, 2.547], [9.923, 1.1, 2.256], [7.255, 1.623, 3.773], [4.273, 9.079, 6.44], [9.011, 8.705, 1.455], [9.611, 5.955, 3.003], [5.282, 1.382, 6.424], [3.588, 3.689, 7.037], [2.95, 7.454, 8.628], [3.553, 9.938, 10.332], [6.472, 8.555, 10.417], [8.48, 8.424, 5.506], [3.538, 8.054, 3.006], [2.531, 1.479, 1.809], [6.89, 9.726, 7.695], [4.217, 2.316, 9.825], [8.925, 8.07, 9.042], [2.52, 0.138, 4.368], [5.978, 9.811, 1.999], [7.303, 4.801, 4.412], [0.802, 7.981, 4.466], [6.127, 4.283, 7.216]]}}, "structure_relaxed_by_dft": {"cubic_cell_side_angstrom": 10.451, "positions_angstrom": {"Al": [[4.452, 5.271, 4.502], [1.886, 2.427, 5.741], [4.469, 2.252, 4.097], [1.016, 8.202, 7.327], [10.287, 5.263, 9.058]], "N": [[2.433, 7.728, 1.642], [9.864, 4.407, 2.325], [6.075, 2.516, 7.396], [2.424, 10.373, 1.1], [10.285, 9.766, 2.076], [7.17, 8.474, 8.816], [10.04, 9.051, 5.033], [5.315, 10.234, 7.234], [10.057, 5.045, 7.188], [7.593, 4.561, 0.88], [5.111, 9.539, 0.449], [1.164, 0.962, 4.97], [3.31, 1.126, 3.271], [6.392, 6.887, 0.329], [9.958, 9.026, 7.976], [6.195, 4.876, 8.875], [5.13, 8.658, 3.079], [7.396, 9.219, 1.295], [8.845, 6.981, 1.846], [7.798, 0.478, 8.43], [6.101, 5.965, 4.045], [0.923, 2.084, 2.005], [0.228, 3.799, 10.18], [0.6, 6.756, 3.321], [2.016, 4.143, 6.394], [4.223, 3.856, 3.338], [2.076, 4.774, 1.777], [7.405, 4.598, 6.16], [4.694, 4.785, 6.389], [7.45, 3.33, 3.41], [3.45, 2.595, 0.889], [5.982, 1.52, 4.894], [8.851, 5.59, 4.461], [3.695, 2.183, 6.086], [3.311, 6.53, 3.724], [1.483, 6.482, 8.334], [5.93, 2.358, 10.019], [8.951, 6.405, 9.536], [8.226, 3.04, 9.111], [2.039, 9.054, 3.69], [8.917, 2.056, 1.183], [8.97, 1.035, 3.816], [2.93, 8.344, 7.17]], "O": [[7.687, 9.561, 6.282], [7.559, 8.238, 4.185], [8.543, 7.154, 6.521], [10.233, 1.194, 9.216], [9.682, 0.922, 6.6], [6.407, 0.832, 2.541], [1.021, 7.038, 5.862], [5.26, 7.99, 5.678], [3.645, 10.097, 5.371], [4.253, 6.671, 9.055], [4.572, 4.976, 0.667], [2.749, 8.694, 9.645], [3.611, 3.342, 8.631], [3.684, 0.815, 9.383], [9.48, 8.781, 10.377]], "Si": [[6.939, 3.787, 9.981], [5.305, 5.864, 9.953], [7.984, 6.206, 0.536], [1.493, 9.192, 1.873], [0.716, 3.774, 1.402], [3.705, 4.082, 1.74], [9.572, 2.491, 9.997], [6.032, 7.643, 4.239], [8.412, 3.541, 1.991], [9.484, 0.262, 8.093], [9.997, 0.404, 5.084], [1.161, 5.551, 6.844], [7.007, 1.909, 8.68], [8.807, 5.545, 6.195], [2.056, 6.27, 2.549], [9.911, 1.1, 2.257], [7.238, 1.624, 3.774], [4.27, 9.071, 6.436], [8.993, 8.697, 1.467], [9.607, 5.949, 3.001], [5.273, 1.382, 6.419], [3.582, 3.693, 7.019], [2.943, 7.444, 8.622], [3.538, 9.933, 10.323], [6.466, 8.552, 10.409], [8.482, 8.418, 5.508], [3.536, 8.049, 3.008], [2.529, 1.481, 1.805], [6.882, 9.716, 7.686], [4.201, 2.315, 9.81], [8.912, 8.051, 9.027], [2.525, 0.137, 4.353], [5.966, 9.813, 1.994], [7.298, 4.8, 4.412], [0.808, 7.974, 4.46], [6.123, 4.289, 7.214]]}}, "run_times": ["melt and quench on the learned potential PET-MAD-S 1.6 (with VASP's single points, to correct its pressure), 6 runs (99 atoms): 2,398 to 2,985 s each on 4 vCPUs (Intel Xeon).", "r²SCAN+rVV10 relaxation in VASP, 6 runs (99 atoms): 193 to 368 s each on 16 vCPUs (AMD EPYC, Intel Xeon).", "r²SCAN response to a field in VASP, 4 runs (99 atoms): 392 to 1,168 s each on 16 vCPUs (AMD EPYC, Intel Xeon).", "r²SCAN+rVV10 force constants in VASP, 4 runs (99 atoms): 340 to 812 s each on 16 vCPUs (AMD EPYC, Intel Xeon).", "r²SCAN+rVV10 elastic constants in VASP, 6 runs (99 atoms): 433 to 1,056 s each on 16 vCPUs (AMD EPYC, Intel Xeon).", "HSE06 levels in VASP, 4 runs (99 atoms): 129 to 146 s each on 16 vCPUs (AMD EPYC).", "r²SCAN optical spectrum in VASP, 4 runs (99 atoms): 370 to 537 s each on 16 vCPUs (AMD EPYC, Intel Xeon)."]}